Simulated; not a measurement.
{"formula": "Ti5VSb2", "space_group": "P-4m2", "property": "relaxed structure and formation energy", "method": {"name": "r²SCAN", "program": "dft", "known_error": "On magnetic metals in our tests, it missed measured formation enthalpies by 0.08 eV per atom and volumes by 2% on average. Its competing phases and elements may have used any of our builds. Put on one zero, their energies agreed within 0.13 meV per atom in nine of ten, but about one magnetic run in fifty ended in another state."}, "notes": ["A learned potential took the relaxation's first steps, and DFT finished it. No distortion of lower symmetry was looked for, except any that an order of spins or orbitals brings, so the crystal may be unstable against one.", "The values with spin–orbit coupling rest on a further run, with no atom moved and the spins started along c. All the others leave it out.", "The hull is built from a list of measured and predicted phases of these elements, in the same method. Most of those were relaxed by a learned potential and then loosely by DFT, which in a few left the potential's cell as it was.", "In our tests the cohesive energies of 22 transition metals missed by 0.4 eV per atom on average, and a compound carries its elements' errors in proportion.", "The states at the Fermi level are averaged over about 0.1 eV.", "A label such as Ti1 counts that element's sites, in the structure's order.", "The formation energy is relative to ω-Ti (lower in r²SCAN than its usual form), bcc V and rhombohedral Sb.", "Our list of phases has no other structure of this formula, so none was compared.", "r²SCAN can give a metal moments that are too large, or that the real one lacks, and can choose the wrong order."], "structure": {"cell": {"a": 5.15, "c": 5.22}, "sites": [["Ti", "1a", 0, 0, 0], ["Ti", "4k", 0.248, 0.5, 0.2492], ["V", "1d", 0, 0, 0.5], ["Sb", "2g", 0, 0.5, 0.7495]], "relaxed_in": "r²SCAN", "before_relaxation": {"source": "a calculated one from the Open Quantum Materials Database", "space_group": "P-4m2", "cell": {"a": 5.156, "c": 5.149}, "sites": [["Ti", "1a", 0, 0, 0], ["Ti", "4k", 0.2489, 0.5, 0.2518], ["V", "1d", 0, 0, 0.5], ["Sb", "2g", 0, 0.5, 0.7477]]}}, "values": {"formation_energy_eV_per_atom": -0.403, "energy_above_hull_meV_per_atom": 26, "cohesive_energy_eV_per_atom": 4.55, "band_gap_eV": 0.0, "states_at_fermi_level_per_eV_per_atom": 1.06, "unenhanced_sommerfeld_coefficient_mJ_per_K2_per_mol_of_atoms": 2.5, "density_g_per_cm3": 6.4, "volume_Å3_per_atom": 17.31, "magnetic_order": "antiferromagnetic", "kind_of_order_is_decided_in_this_method": true, "net_moment_μB_per_formula_unit": 0.0, "formation_energy_with_spin_orbit_eV_per_atom": -0.4, "band_gap_with_spin_orbit_eV": 0.0, "states_at_fermi_level_with_spin_orbit_per_eV_per_atom": 1.06, "dimensions_of_bonding": 3, "is_polar": false, "nearest_neighbours_Å": {"Ti–Ti": 2.55, "Ti–V": 2.61, "Ti–Sb": 2.88}, "neighbours": {"Ti1": "2 V at 2.61 Å (180° apart), 4 Sb at 2.89 Å and 8 Ti at 3.16 Å", "Ti2": "8 Ti (2 at 2.55 to 2.60 and 6 at 3.16 to 3.20 Å), 4 Sb (2 at 2.88, 1 at 2.90 and 1 at 2.91 Å) and 2 V at 3.16 Å", "V": "10 Ti (2 at 2.61 and 8 at 3.16 Å) and 4 Sb at 2.89 Å", "Sb": "10 Ti at 2.88 to 2.91 Å and 2 V at 2.89 Å [icosahedron]"}, "lowest_mixture_of_other_formulas": [{"formula": "Ti3Sb", "space_group": "Pm-3n", "share_of_atoms": 0.5, "formation_energy_eV_per_atom": -0.444, "structure_is_from": "the Materials Project"}, {"formula": "Ti2Sb", "space_group": "Cmce", "share_of_atoms": 0.375, "formation_energy_eV_per_atom": -0.551, "structure_is_from": "our own calculations"}, {"formula": "V", "share_of_atoms": 0.125}], "energy_above_that_mixture_meV_per_atom": 26}, "notes_on_the_results": {"notes": ["The relaxed crystal is itself among the listed phases, one from OQMD."]}, "run_times": {"relaxation_and_ground_state": ["The learned potential PET-OMat, first guess at the structure, which DFT may not use (8 atoms): 13 s on 4 vCPUs (AMD EPYC).", "r²SCAN single point, 11 runs: from 13 s (8 atoms, 320 k-points, light settings) to 57 s (8 atoms, 600 k-points, spin-polarised) on 4 vCPUs (AMD EPYC), summing to 5.9 min.", "r²SCAN single point, 5 runs (16 atoms, spin-polarised): from 19 s (192 k-points, light settings) to 34 s (160 k-points, light settings) on 16 vCPUs (AMD EPYC), summing to 2.0 min.", "r²SCAN relaxation, 5 runs (spin-polarised): from 15 s (8 atoms, 250 k-points, 5 steps) to 44 s (8 atoms, 640 k-points, 6 steps) on 16 vCPUs, summing to 2.3 min.", "r²SCAN single point with band energies (16 atoms, 300 k-points, bands at 108 k-points, spin-polarised): 66 s on 16 vCPUs (AMD EPYC).", "r²SCAN single point with density of states (16 atoms, 64 k-points, 512-point k-mesh for the density of states, spin-polarised): 50 s on 16 vCPUs (AMD EPYC).", "r²SCAN+SOC single point with density of states (16 atoms, 64 k-points, 512-point k-mesh for the density of states): 77 s on 16 vCPUs (AMD EPYC).", "Together these used 2.4 vCPU-hours."]}}